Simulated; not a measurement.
{"material": "amorphous SiO₂/largely crystalline HfO₂ with an oxide layer of Mo, at 10.9×10¹⁴ cations/cm²", "family": "thinner and thicker dipole layers between amorphous silica and largely crystalline hafnia", "design": {"dopant": "Mo", "codopant": null, "share": 50, "cations": 12}, "added_cations_1e14_per_cm2": {"Mo": 10.88}, "method": "Learned potentials made this structure. NEP89 quenched the two films, and PET-MAD relaxed them, and then, with every mass set to 25 u, melted the middle of the stack at 5000 K, held it at 3200 K for 4.5 ps, cooled it to 1400 K in 9 ps and then to 100 K, and relaxed it. r²SCAN at 500 eV (PAW, Γ point, dipole correction) then relaxed it for up to 12 steps, towards 0.12 eV/Å. Atoms tagged 0 stayed where the potentials put them, and those tagged 2 moved as one body. The undoped stacks' and crystalline oxides' values were calculated beforehand in the DFT code, with the same PAW files. A threshold shift is the vacuum step of a blank, which is the same stack with a layer of HfO₂, less this stack's. The blank's layer has as many cations as this one. What HSE06 adds to the blank is taken from a blank with eight. No cell was tested for whether bonds still join the silica to the hafnia.", "check_against_measurements": "At this dose the method failed its check. With La, Al and Y, mean shifts from the blank were 0.37 V off, where predicting no shift gives 0.29, though the three came out in the measured order. From the stack with no layer, which wasn't the check's zero, they were 0.20 V off. The measured values were interpolated or scaled from other doses, and the other elements and quantities are unchecked at this one. No measured shift was compared for Mo.", "limits": "There is no silicon channel, gate metal or fixed charge, and the layer was put at the interface by hand. The potentials have no explicit long-range electrostatics. PET-MAD's energies favour large dipoles more than r²SCAN's do, so it probably exaggerates differences between layers. The slab's free faces can set its gap. The melt's height is fixed by an assumed volume for each oxide, which the added thickness mostly repeats.", "note": "This is one small glass. Its step scatters from glass to glass by 0.6 to 1.2 V, depending on the layer, so only the mean of many is a prediction. A state's shares are as the DFT code divides it among the atoms, and another division would give other shares.", "zero_of_the_shifts": "The blank only adds HfO₂ to HfO₂, which should shift nothing, yet its vacuum step lies 0.41 ± 0.05 V from that of the stack with no layer, for an unknown cause. So the zero of these shifts is unsure by about that much, and those from the blank were mostly more negative than the measured ones.", "threshold_shift_of_all_cells_V": {"mean": -0.455, "standard_error": 0.092, "cells": 126, "mean_from_the_stack_with_no_layer": -0.041}, "r2SCAN": {"vacuum_step_hafnia_less_silica_eV": -1.423, "slab_gap_eV": 2.35, "highest_filled_state_shares": {"Si": 0.0, "O": 0.95, "Hf": 0.05, "Mo": 0.0}, "lowest_empty_state_shares": {"Si": 0.0, "O": 0.37, "Hf": 0.04, "Mo": 0.59}, "threshold_shift_V": -0.005, "largest_force_left_eV_per_angstrom": 0.101, "dopants": {"Mo": {"effective_coordination_number": 4.11, "oxygen_bond_angstrom": 1.808, "share_of_its_oxygens_on_Si": 0.16, "share_of_its_oxygens_on_Hf": 0.43}}, "Si_O_Si_bridges": 44, "oxygens_on_one_Si": 8, "O_O_bonds": 0}, "structure_from_the_learned_potentials": {"cell_angstrom": [10.5, 10.5, 33.0], "elements": "Si Si O O O Si O Si Si O O Si O O Si O O O O O O Si O O Si Si Si Si O O O Si O O O O Si O Si O O O O O Si O O O Si O O Si O Si O O Si O O O Si O Si O O O O O Si O Si O O O O Hf O Hf O Hf O O Hf O Hf Hf O O Hf O O O Hf O Hf O Hf O O O Hf O Hf O Hf Hf O Hf O O O O O O O O O O O O Hf O O O O Hf Hf O O Hf O O O Hf Hf Hf O Hf O O Hf O O O Mo Mo O O O O Mo Mo O Mo O O O O O O O O O O O Mo O O O O O O O Mo O O O O Mo Mo O Mo O O Mo O O Mo O O O O", "tags": "011011000100011110110110101111011001110111111100100100111010000011000100212111112222122221121212211111221112212111212121221212121222212221112211111111111111111111111111111111111111111111111111", "positions_angstrom": [[5.265, 9.789, 6.349], [7.476, 5.816, 9.359], [10.271, 7.228, 12.216], [4.364, 3.748, 6.754], [8.556, 5.309, 10.443], [0.051, 1.713, 15.457], [2.082, 4.79, 7.405], [4.171, 7.804, 8.363], [0.012, 1.104, 7.076], [3.938, 5.623, 18.906], [4.382, 6.175, 8.082], [0.307, 8.926, 6.085], [2.952, 1.602, 7.559], [8.989, 1.47, 12.671], [9.409, 8.384, 11.482], [8.127, 5.569, 15.294], [6.927, 6.108, 12.973], [5.263, 8.869, 7.727], [8.139, 2.769, 9.777], [10.082, 9.766, 11.944], [6.665, 4.502, 8.875], [3.972, 7.018, 11.356], [1.784, 2.933, 9.287], [0.81, 10.486, 6.188], [10.347, 0.582, 12.797], [8.231, 9.89, 6.322], [2.93, 8.904, 13.303], [6.72, 7.241, 11.859], [9.902, 3.572, 11.626], [1.14, 1.342, 12.173], [0.596, 0.721, 8.574], [7.109, 5.025, 14.134], [9.893, 2.988, 14.49], [3.448, 6.298, 5.713], [4.139, 8.991, 5.423], [7.863, 8.359, 11.986], [2.681, 1.124, 11.718], [7.722, 3.748, 13.335], [2.056, 1.378, 8.892], [4.899, 4.079, 13.356], [9.411, 8.251, 9.881], [2.791, 7.604, 12.295], [6.587, 6.808, 10.27], [0.11, 0.486, 14.412], [9.335, 3.934, 10.14], [3.417, 2.587, 11.773], [1.498, 8.148, 5.294], [10.365, 4.466, 8.881], [9.117, 3.054, 12.981], [6.758, 9.815, 5.663], [2.825, 8.132, 7.504], [6.494, 3.103, 9.612], [8.307, 6.558, 8.174], [2.994, 7.885, 5.897], [3.876, 7.811, 9.935], [2.751, 0.649, 10.143], [4.468, 3.847, 11.826], [8.932, 0.849, 6.713], [3.226, 10.326, 12.552], [9.318, 9.075, 5.395], [3.603, 5.219, 6.974], [0.397, 2.699, 6.966], [4.455, 2.186, 7.361], [5.073, 0.924, 6.524], [5.804, 3.34, 11.046], [3.991, 5.362, 11.279], [5.297, 2.321, 8.76], [10.45, 8.149, 7.503], [1.056, 3.74, 8.074], [5.222, 7.739, 12.116], [9.045, 8.014, 8.333], [8.076, 9.159, 7.755], [2.243, 5.794, 27.647], [4.096, 4.612, 22.213], [9.238, 5.794, 27.643], [7.367, 6.117, 23.605], [9.268, 4.639, 24.028], [2.254, 3.48, 22.162], [3.736, 2.096, 22.354], [7.532, 0.76, 23.56], [9.232, 2.984, 27.703], [2.237, 0.543, 27.653], [0.49, 1.835, 27.281], [0.493, 0.582, 25.697], [6.811, 1.19, 20.234], [9.245, 9.673, 26.183], [9.243, 0.545, 27.654], [0.489, 3.308, 25.894], [3.99, 7.083, 27.279], [9.344, 1.924, 23.836], [5.714, 4.774, 24.121], [5.74, 8.233, 27.706], [3.884, 6.058, 23.581], [5.736, 0.543, 27.639], [9.259, 3.535, 22.323], [7.498, 0.576, 25.696], [2.241, 4.421, 26.175], [9.122, 7.062, 20.462], [5.952, 1.841, 18.259], [2.206, 4.679, 23.97], [5.707, 3.412, 22.463], [5.525, 7.213, 23.316], [9.236, 4.419, 26.177], [7.476, 5.83, 25.697], [0.514, 6.098, 23.59], [4.23, 0.551, 23.507], [4.264, 9.285, 18.243], [5.733, 4.423, 26.179], [2.243, 2.986, 27.704], [9.167, 9.889, 24.056], [2.24, 8.236, 27.705], [5.987, 9.909, 24.024], [2.206, 10.103, 23.957], [9.226, 7.152, 23.841], [7.495, 8.554, 25.894], [7.48, 7.68, 22.243], [5.736, 5.791, 27.657], [7.738, 10.016, 21.812], [3.978, 0.574, 25.692], [2.99, 6.801, 21.485], [5.741, 9.665, 26.176], [5.733, 2.984, 27.704], [0.477, 7.589, 22.082], [3.992, 8.55, 25.886], [9.04, 4.213, 20.245], [3.985, 1.834, 27.273], [4.322, 3.454, 18.961], [3.988, 3.298, 25.878], [5.834, 1.933, 23.847], [7.49, 7.083, 27.281], [0.493, 8.554, 25.884], [0.495, 5.831, 25.692], [7.483, 3.304, 25.884], [9.271, 8.624, 22.433], [0.493, 7.087, 27.275], [2.242, 9.672, 26.177], [3.995, 5.827, 25.695], [2.105, 8.761, 22.346], [7.628, 2.147, 21.955], [7.404, 4.672, 22.236], [7.486, 1.837, 27.275], [9.246, 8.233, 27.706], [2.248, 7.275, 23.875], [0.45, 2.216, 21.991], [6.176, 1.034, 16.628], [0.487, 0.997, 23.553], [9.829, 9.466, 18.657], [1.312, 6.498, 15.322], [2.246, 7.715, 19.122], [3.655, 1.986, 14.54], [2.558, 6.203, 19.811], [0.307, 7.306, 14.067], [0.056, 4.775, 16.699], [4.353, 8.432, 16.381], [8.447, 6.001, 18.0], [0.395, 10.136, 22.266], [0.767, 5.637, 19.251], [4.054, 3.348, 16.908], [8.071, 3.336, 16.994], [4.854, 10.469, 16.202], [5.656, 2.963, 20.44], [9.481, 7.943, 14.859], [4.097, 9.138, 22.638], [0.459, 4.768, 22.06], [5.987, 4.699, 15.359], [9.486, 5.722, 19.472], [7.224, 10.195, 18.854], [6.015, 4.606, 18.056], [1.713, 10.347, 17.827], [5.776, 7.512, 16.481], [1.406, 8.817, 13.909], [8.822, 1.493, 19.495], [9.917, 1.235, 16.854], [2.961, 10.318, 18.953], [6.086, 2.198, 15.36], [3.491, 1.528, 19.089], [3.965, 8.69, 14.523], [2.649, 3.931, 20.208], [7.341, 4.849, 16.923], [0.833, 4.496, 15.234], [10.478, 5.261, 13.797], [4.207, 3.466, 15.092], [1.814, 2.05, 23.976], [5.51, 8.162, 20.519], [8.876, 0.266, 18.183], [1.335, 2.658, 15.743], [7.722, 0.18, 16.438], [5.924, 8.816, 21.991], [3.095, 7.392, 16.755], [5.489, 0.249, 21.505], [2.741, 4.551, 14.89], [2.446, 9.82, 20.615]]}, "structure_after_r2SCAN": {"cell_angstrom": [10.5, 10.5, 33.0], "elements": "Si Si O O O Si O Si Si O O Si O O Si O O O O O O Si O O Si Si Si Si O O O Si O O O O Si O Si O O O O O Si O O O Si O O Si O Si O O Si O O O Si O Si O O O O O Si O Si O O O O Hf O Hf O Hf O O Hf O Hf Hf O O Hf O O O Hf O Hf O Hf O O O Hf O Hf O Hf Hf O Hf O O O O O O O O O O O O Hf O O O O Hf Hf O O Hf O O O Hf Hf Hf O Hf O O Hf O O O Mo Mo O O O O Mo Mo O Mo O O O O O O O O O O O Mo O O O O O O O Mo O O O O Mo Mo O Mo O O Mo O O Mo O O O O", "tags": "011011000100011110110110101111011001110111111100100100111010000011000100212111112222122221121212211111221112212111212121221212121222212221112211111111111111111111111111111111111111111111111111", "positions_angstrom": [[5.265, 9.789, 6.349], [7.481, 5.814, 9.349], [10.309, 7.287, 12.252], [4.364, 3.748, 6.754], [8.545, 5.292, 10.44], [0.249, 1.782, 15.294], [2.082, 4.79, 7.405], [4.171, 7.804, 8.363], [0.012, 1.104, 7.076], [4.403, 5.762, 18.909], [4.382, 6.175, 8.082], [0.307, 8.926, 6.085], [2.952, 1.602, 7.559], [9.036, 1.476, 12.606], [9.461, 8.412, 11.469], [8.368, 5.554, 15.098], [7.035, 6.164, 12.872], [5.263, 8.869, 7.727], [8.161, 2.759, 9.74], [10.176, 9.796, 11.856], [6.665, 4.502, 8.875], [4.011, 7.041, 11.35], [1.784, 2.932, 9.284], [0.81, 10.486, 6.188], [10.405, 0.609, 12.712], [8.231, 9.89, 6.322], [3.017, 8.956, 13.293], [6.773, 7.316, 11.8], [9.973, 3.577, 11.567], [1.185, 1.401, 12.106], [0.596, 0.721, 8.574], [7.244, 5.072, 14.007], [10.002, 3.034, 14.394], [3.448, 6.298, 5.713], [4.139, 8.991, 5.423], [7.903, 8.445, 11.943], [2.733, 1.169, 11.691], [7.803, 3.77, 13.216], [2.056, 1.378, 8.892], [5.051, 4.151, 13.28], [9.446, 8.225, 9.874], [2.85, 7.633, 12.315], [6.618, 6.859, 10.224], [0.183, 0.507, 14.32], [9.342, 3.933, 10.111], [3.46, 2.636, 11.774], [1.498, 8.148, 5.294], [10.365, 4.466, 8.881], [9.192, 3.055, 12.912], [6.758, 9.815, 5.663], [2.825, 8.132, 7.504], [6.518, 3.089, 9.583], [8.307, 6.558, 8.174], [2.994, 7.885, 5.897], [3.881, 7.83, 9.933], [2.8, 0.675, 10.127], [4.529, 3.878, 11.783], [8.932, 0.849, 6.713], [3.267, 10.376, 12.532], [9.318, 9.075, 5.395], [3.603, 5.219, 6.974], [0.397, 2.699, 6.966], [4.455, 2.186, 7.361], [5.073, 0.924, 6.524], [5.846, 3.33, 11.02], [4.034, 5.388, 11.256], [5.297, 2.321, 8.76], [10.45, 8.149, 7.503], [1.056, 3.74, 8.074], [5.269, 7.772, 12.088], [9.045, 8.014, 8.333], [8.076, 9.159, 7.755], [2.589, 6.09, 27.417], [4.422, 4.869, 21.983], [9.584, 6.09, 27.414], [7.716, 6.371, 23.366], [9.597, 4.922, 23.796], [2.59, 3.707, 21.983], [4.106, 2.352, 22.112], [7.873, 1.028, 23.343], [9.578, 3.28, 27.473], [2.583, 0.839, 27.423], [0.836, 2.131, 27.051], [0.84, 0.878, 25.467], [7.139, 1.415, 20.008], [9.591, 9.969, 25.954], [9.589, 0.841, 27.425], [0.835, 3.604, 25.665], [4.337, 7.38, 27.049], [9.704, 2.178, 23.632], [6.056, 5.06, 23.883], [6.086, 8.53, 27.476], [4.225, 6.329, 23.346], [6.082, 0.839, 27.41], [9.593, 3.768, 22.104], [7.844, 0.872, 25.467], [2.587, 4.717, 25.946], [9.5, 7.11, 20.261], [6.21, 2.025, 18.108], [2.559, 4.948, 23.755], [6.046, 3.671, 22.248], [5.862, 7.501, 23.095], [9.582, 4.715, 25.947], [7.822, 6.126, 25.467], [0.848, 6.357, 23.362], [4.562, 0.826, 23.281], [4.543, 9.248, 18.009], [6.08, 4.719, 25.95], [2.589, 3.282, 27.474], [9.536, 10.175, 23.82], [2.587, 8.532, 27.475], [6.327, 10.172, 23.802], [2.505, 10.37, 23.732], [9.56, 7.428, 23.636], [7.841, 8.85, 25.664], [7.825, 7.913, 21.984], [6.082, 6.088, 27.428], [8.053, 10.25, 21.612], [4.324, 0.87, 25.462], [3.296, 7.071, 21.273], [6.087, 9.961, 25.946], [6.079, 3.28, 27.474], [0.796, 7.84, 21.876], [4.338, 8.846, 25.656], [9.391, 4.293, 20.037], [4.332, 2.13, 27.043], [4.635, 3.583, 18.806], [4.334, 3.594, 25.648], [6.168, 2.197, 23.634], [7.836, 7.379, 27.051], [0.84, 8.85, 25.654], [0.841, 6.127, 25.462], [7.829, 3.6, 25.655], [9.599, 8.869, 22.222], [0.839, 7.383, 27.045], [2.588, 9.968, 25.948], [4.341, 6.123, 25.465], [2.436, 8.995, 22.114], [7.966, 2.391, 21.762], [7.752, 4.926, 22.009], [7.832, 2.133, 27.045], [9.592, 8.53, 27.477], [2.587, 7.537, 23.655], [0.788, 2.44, 21.788], [6.53, 1.16, 16.5], [0.84, 1.241, 23.32], [10.091, 9.555, 18.472], [1.369, 6.528, 15.406], [2.56, 7.712, 18.781], [3.871, 2.054, 14.484], [2.92, 6.311, 19.642], [0.418, 7.35, 14.088], [0.254, 4.619, 16.615], [4.757, 8.405, 16.208], [8.769, 6.072, 17.792], [0.743, 10.403, 22.025], [1.122, 5.706, 19.034], [4.241, 3.46, 16.822], [8.309, 3.366, 16.839], [5.264, 10.544, 16.106], [6.007, 3.17, 20.258], [9.59, 8.001, 14.857], [4.412, 9.417, 22.414], [0.812, 5.003, 21.853], [6.174, 4.824, 15.271], [9.852, 5.796, 19.241], [7.468, 10.412, 18.588], [6.301, 4.708, 17.871], [2.058, 10.455, 17.521], [6.326, 7.774, 16.125], [1.522, 8.859, 13.953], [9.144, 1.586, 19.373], [10.286, 1.374, 16.781], [3.283, 10.395, 18.669], [6.286, 2.338, 15.256], [3.835, 1.576, 18.914], [4.121, 8.8, 14.459], [2.941, 4.069, 20.007], [7.642, 4.913, 16.763], [1.05, 4.531, 15.128], [10.739, 5.328, 13.697], [4.413, 3.545, 15.013], [2.203, 2.282, 23.737], [5.856, 8.447, 20.315], [9.199, 0.403, 18.01], [1.588, 2.67, 15.43], [8.116, 0.381, 16.225], [6.266, 9.073, 21.798], [3.797, 7.064, 16.53], [5.832, 0.49, 21.316], [2.946, 4.656, 14.802], [2.691, 9.868, 20.286]]}, "run_times": ["melt and quench of 2 cells with the learned potential PET-MAD, 64 runs (192 atoms): 2,609 to 7,186 s each on 4 vCPUs (AMD EPYC, Intel Xeon).", "r²SCAN relaxation, 127 runs (192 atoms): 134 to 1,825 s each on 16 vCPUs (AMD EPYC, Intel Xeon).", "HSE06 single point, 4 runs (192 atoms): 673 to 874 s each on 16 vCPUs (AMD EPYC)."]}